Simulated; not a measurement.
{"formula": "WCoNi", "space_group": "Imm2", "property": "electric field gradients and quadrupole couplings", "method": {"name": "r²SCAN", "program": "our DFT code", "known_error": "In our tests on 74 crystals, none a known magnet or with a U, 83 quadrupole couplings lay typically 10% from the measured ones, but small ones can be far off, and in four salts with nearly degenerate d orbitals Fe's Mössbauer splittings were mostly 1.6 to 3 times too large."}, "notes": ["The gradients are for atoms at rest. Vzz is the tensor's principal value of largest size. A coupling is the size of eQVzz/h, for the isotope's tabulated quadrupole moment Q (Stone, IAEA, INDC(NDS)-0833, 2021).", "Spin–orbit coupling is left out, which can move the gradients at and beside W. In our tests it moved some heavy elements' by next to nothing, and Bi's in Bi₂Se₃ by over half.", "The gradient at Ni is less sure than the known error says. In our repeats of gradients over 0.3 × 10²¹ V/m² that passed our other checks, our DFT code's and VASP's sizes differed by over a quarter at 17 of 48 sites of Ni and 12 of 44 of Ir, against 4% of all others.", "We haven't compared a gradient at W with measurement, so the known error doesn't cover it.", "The gradients are those of the magnetic state, whose order, uneven filling of the orbitals or slight distortion can give a site a gradient or an asymmetry that the structure's symmetry forbids. Where it makes a site's atoms differ, the largest is given. An NQR line leaves out the hyperfine field of that order, which would split it.", "The remaining notes are on the crystal's structure and ground state.", "r²SCAN puts the magnetic metals Cr, Fe and Co too low in energy beside many of their compounds, so one that has been made can seem unstable, most of all where that element is among its competing phases.", "r²SCAN can give a metal moments that are too large, or that the real one lacks, and can choose the wrong order."], "caution": "Some of these results are doubtful; see the notes after them.", "structure": {"cell": {"a": 2.987, "b": 3.156, "c": 7.803}, "sites": [["W", "2a", 0, 0, 0], ["Co", "2a", 0, 0, 0.3306], ["Ni", "2a", 0, 0, 0.6691]], "relaxed_in": "r²SCAN", "starting_structure": "a calculated one from the Alexandria database"}, "values": {"sites": {"W": {"Vzz_1e21_V_per_m2": -3.74, "asymmetry": 0.49}, "Co": {"Vzz_1e21_V_per_m2": -7.47, "asymmetry": 0.05, "Vzz_axis": "along c (along its bonds to Ni and W)", "isotope": "59Co", "quadrupole_coupling_size_MHz": 75.8, "highest_NQR_line_MHz": 16.2}, "Ni": {"Vzz_1e21_V_per_m2": 1.68, "asymmetry": 0.79, "isotope": "61Ni", "quadrupole_coupling_size_MHz": 6.57, "highest_NQR_line_MHz": 3.61}}}, "ground_state": {"method": "r²SCAN", "program": "our DFT code", "energy_above_hull_meV_per_atom": 99, "magnetic_order": "antiferromagnetic"}, "notes_on_the_results": {"notes": ["By Löwdin's projections, Co's d orbitals hold 7.78 electrons, and dxy + dx²−y² − (dxz + dyz)/2 − dz² is −0.23, with z along the axis of Vzz. These counts move charge from anions to cations, so they compare only between sites with like neighbours, and to about 0.03 electron. A positive imbalance makes Vzz more positive, but uneven p orbitals, which aren't counted, often outweigh it.", "At W and Ni, a coarser mesh of k-points may change the gradient by up to a quarter, or by 0.04 × 10²¹ V/m² where it is small.", "The remaining notes are on the crystal's structure and ground state.", "The crystal's relaxation moved far from the starting structure."]}, "run_times": {"this_property": ["Our DFT code, r²SCAN single point with electric field gradients, 2 runs (6 atoms, spin-polarised): 71 s (2,640 k-points) and 2.8 min (5,400 k-points) on 16 vCPUs (AMD EPYC).", "Our DFT code, r²SCAN single point (6 atoms, 1,344 k-points, spin-polarised): 50 s on 16 vCPUs (AMD EPYC).", "Together these used 77 vCPU-minutes."]}}